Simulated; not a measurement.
{"formula": "Y3Ru2Si3", "space_group": "Cmcm", "property": "optical response and colour of a metal", "method": {"name": "r²SCAN", "program": "dft", "known_error": "In our tests on 21 metals, its reflectance near 633 nm missed the measured one by 4 percentage points in the median, but by 19 to 28 in copper, TiN and AuAl₂, and in an earlier test by 38 in VN."}, "notes": ["The spectrum is that of independent particles, without local fields or spin–orbit coupling. The free electrons' damping isn't calculated, but taken as 0.1 eV. The transitions between bands are smeared by 0.1 eV, and their lifetimes, which would smooth peaks and dips, are left out.", "A reflectance is a flat surface's at normal incidence, and the colour is that of its mirror reflection in daylight. They and ε are means over polarisations. The film is free-standing and has that mean ε, and the sunlight is AM1.5G. The sphere is far smaller than the wavelength, and a value for a range is a mean over photon energy.", "The lowest plasmon is taken as the first energy at which ε₁ rises through zero with an ε₂ under 2, or under 5 if that zero is sharp. The strongest peak of energy loss can lie far higher. Over 8 eV ε₁ often grazes zero, so the plasmon can be many eV wide, and another zero could have counted. Its energy hasn't been tested against measurement."], "structure": {"cell": {"a": 4.171, "b": 10.724, "c": 13.792}, "sites": [["Y", "4c", 0, 0.1412, 0.25], ["Y", "8f", 0, 0.422, 0.1136], ["Ru", "8f", 0, 0.2865, 0.5805], ["Si", "4c", 0, 0.8278, 0.25], ["Si", "8f", 0, 0.121, 0.0389]], "relaxed_in": "r²SCAN", "starting_structure": "a guess, made by putting other elements into a known structure and scaling its cell"}, "values": {"unscreened_plasma_energy_of_free_electrons_eV": 2.27, "least_unscreened_plasma_energy_over_polarisations_eV": 1.76, "polarisation_of_plasmon_and_onset": "along a", "lowest_plasmon_eV": 16.91, "interband_onset_eV": null, "reflectance_percent": {"450 nm": 41, "550 nm": 42, "633 nm": 43, "650 nm": 43}, "permittivity_at_633_nm": {"ε1": 4.2, "ε2": 14}, "interband_ε2": {"0.5 eV": 18, "0.75 eV": 23, "1 eV": 32, "1.25 eV": 28, "1.5 eV": 20, "2 eV": 13, "3 eV": 13, "5 eV": 8.2}, "colour_CIELAB": {"L*": 71, "a*": 0, "b*": 0, "C*": 0}, "sunlight_absorbed_by_an_opaque_piece_percent": 51, "daylight_through_a_10_nm_film_percent": 33, "width_of_hyperbolic_range_eV": 0.0, "absorption_of_a_small_sphere_in_water_um2_per_um3": {"400 to 700 nm": 14, "700 to 1350 nm": 5.8}, "mean_interband_ε2_from_800_to_2500_nm": 26}, "ground_state": {"method": "r²SCAN", "program": "dft", "energy_above_hull_meV_per_atom": 0, "magnetic_order": "none"}, "notes_on_the_results": {"notes": ["The free electrons' plasma energy is 2.27 eV (2.9 along a, 1.8 along b and 1.9 along c). The plasmon is given for light polarised along a, where the crystal conducts best. That polarisation's ε₁ first rises through zero at 0.52 eV, but with an ε₂ of 32 that is too damped to count as a plasmon. The lowest zero that is sharp, or has little loss, is the plasmon at 16.91 eV.", "Up to 8 eV, the mean ε₂ of the transitions between bands has a local peak of 34 at 1.1 eV. For light polarised along a, the ε₂ of the transitions between bands is already over 1 at 0.3 eV, the lowest energy that is looked at, so no onset is given. A clear window, in which it stays under 1 just above the plasmon, is looked for only where the plasmon lies under 5 eV.", "At 633 nm, by axis, ε is 3.6 + 18i along a, 5.6 + 9.2i along b and 3.4 + 14i along c. Depending on the polarisation, it reflects 49% along a, 35% along b and 44% along c, a contrast of 14 points.", "The absorption of a small sphere of it in water has no strong, clear peak between 0.5 and 5 eV, but rises to 48 μm² per μm³ by 5 eV. The sphere's plasmon needs ε₁ near −3.5 and a small ε₂.", "From 5.89 eV to 6.62 eV, ε₁ is negative for one polarisation and positive for another, and that is the widest of several such stretches. But to count as hyperbolic it has to be larger in size than ε₂ in both, and no such range is 0.05 eV wide. Within that stretch it comes nearest at 6.00 eV, where ε is −0.48 + 8.7i along a, −0.23 + 7.4i along b and 0.37 + 7.1i along c."]}, "run_times": {"this_property": ["r²SCAN single point with independent-particle optics (16 atoms, 192 k-points, 217 bands, k·p interpolation between the k-points): 4.7 min on 4 vCPUs (AMD EPYC)."]}}